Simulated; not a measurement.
{"formula": "HfZrAl4", "space_group": "F-43m", "property": "electron–phonon coupling and superconductivity", "method": {"name": "Harmonic phonons and their coupling to the electrons by linear response in r²SCAN, without spin–orbit coupling, and then the isotropic Eliashberg equations, with an assumed μ* of 0.13, the conventional value (arXiv:cond-mat/9604124), which we take at the phonons' root mean square energy", "program": "dft", "known_error": "In our tests on 39 superconductors it gave 0.3 to 5.5 times the measured transition temperature, and typically 1.3 times, on 20 its λ was typically 1.5 times the value inferred from experiment, and a few metals that hardly superconduct, or don't, got transitions of up to 12 K."}, "notes": ["The mesh of phonons stands for a supercell 13 Å wide. The electrons' smearing of 0.4 eV, with which the phonons were calculated, can hide a weak charge-density wave. For the sums over the Fermi surface, the phonons and their coupling were interpolated onto a much denser mesh.", "A transition temperature of zero means that none was found down to 0.1 K."], "caution": "Some of these results are doubtful; see the notes after them.", "values": {"electron_phonon_coupling_lambda": 0.07, "lambda_by_the_element_that_moves": {"Hf": 0.02, "Zr": 0.02, "Al": 0.03}, "three_lowest_branches_share_of_lambda_percent": 26, "most_strongly_coupled_share_of_the_zone_that_gives_half_of_lambda_percent": 29, "superconducting_temperature_K": 0.0, "superconducting_temperature_at_other_mu_star_K": {"0.10": 0, "0.16": 0}, "superconducting_temperature_anisotropic_K": 0.0, "sommerfeld_coefficient_with_phonon_enhancement_mJ_per_K2_per_mol_of_formula_units": 2.5, "states_of_both_spins_at_fermi_level_per_eV_per_atom": 0.17, "plasma_energy_eV": 1.6, "root_mean_square_fermi_speed_1e6_m_per_s": 0.32, "coupling_weighted_logarithmic_mean_phonon_energy_meV": 21, "coupling_weighted_root_mean_square_phonon_energy_meV": 25, "lambda_times_mean_square_phonon_energy_meV2": 44, "phonon_energy_below_which_half_of_lambda_lies_meV": 20, "highest_phonon_energy_meV": 61}, "structure": {"cell": {"a": 7.467}, "sites": [["Hf", "4a", 0, 0, 0], ["Zr", "4c", 0.25, 0.25, 0.25], ["Al", "16e", 0.6251, 0.6251, 0.6251]], "relaxed_in": "r²SCAN", "starting_structure": "a calculated one from the Alexandria database"}, "ground_state": {"method": "r²SCAN", "program": "dft", "energy_above_hull_meV_per_atom": 5, "magnetic_order": "none"}, "notes_on_the_results": {"notes": ["The density of states is averaged over much less than 0.1 eV, and a mean over that range differs from it.", "With an eighth of the points on the mesh for the Fermi surface, λ comes out 2% lower. The full mesh's density of states is within 3% of the converged one. The phonons' own mesh wasn't refined. At q = (0.5, 0.5, 0.5) in the reciprocal axes of the cell that is given, where a distortion would double the primitive cell, the phonons are merely interpolated, so an instability there could be missed."]}, "run_times": {"this_property": ["r²SCAN single point, 2 runs (6 atoms): 10 s (5×5×5 k-mesh) and 16 s (1,024 k-points) on 4 vCPUs (Intel Xeon).", "r²SCAN relaxation (6 atoms, 7×7×7 k-mesh, 2 steps): 13 s on 4 vCPUs (Intel Xeon).", "r²SCAN DFPT electron–phonon coupling with its ground state, Boltzmann resistivity and Eliashberg equations (6 atoms, 432 k-points, 16-point q-mesh, 8,192-point fine k- and q-mesh): 15 min on 16 vCPUs (Intel Xeon).", "Together these used 4.1 vCPU-hours."]}}